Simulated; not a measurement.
{"formula": "Nb6C3N", "space_group": "R3", "property": "optical response and colour of a metal", "method": {"name": "r²SCAN", "program": "dft", "known_error": "In our tests on 21 metals, its reflectance near 633 nm missed the measured one by 4 percentage points in the median, but by 19 to 28 in copper, TiN and AuAl₂, and in an earlier test by 38 in VN."}, "notes": ["The spectrum is that of independent particles, without local fields or spin–orbit coupling. The free electrons' damping isn't calculated, but taken as 0.1 eV. The transitions between bands are smeared by 0.1 eV, and their lifetimes, which would smooth peaks and dips, are left out.", "A reflectance is a flat surface's at normal incidence, and the colour is that of its mirror reflection in daylight. They and ε are means over polarisations. The film is free-standing and has that mean ε, and the sunlight is AM1.5G. The sphere is far smaller than the wavelength, and a value for a range is a mean over photon energy.", "The lowest plasmon is taken as the first energy at which ε₁ rises through zero with an ε₂ under 2, or under 5 if that zero is sharp. The strongest peak of energy loss can lie far higher. Over 8 eV ε₁ often grazes zero, so the plasmon can be many eV wide, and another zero could have counted. Its energy hasn't been tested against measurement."], "values": {"unscreened_plasma_energy_of_free_electrons_eV": 3.27, "least_unscreened_plasma_energy_over_polarisations_eV": 3.02, "polarisation_of_plasmon_and_onset": "along c", "lowest_plasmon_eV": 19.77, "interband_onset_eV": null, "reflectance_percent": {"450 nm": 51, "550 nm": 55, "633 nm": 56, "650 nm": 56}, "permittivity_at_633_nm": {"ε1": 3.8, "ε2": 27}, "interband_ε2": {"0.5 eV": 36, "0.75 eV": 33, "1 eV": 40, "1.25 eV": 35, "1.5 eV": 30, "2 eV": 26, "3 eV": 15, "5 eV": 11}, "colour_CIELAB": {"L*": 79, "a*": 0, "b*": 3, "C*": 3}, "sunlight_absorbed_by_an_opaque_piece_percent": 43, "daylight_through_a_10_nm_film_percent": 19, "width_of_hyperbolic_range_eV": 0.0, "absorption_of_a_small_sphere_in_water_um2_per_um3": {"400 to 700 nm": 12, "700 to 1350 nm": 4.0}, "mean_interband_ε2_from_800_to_2500_nm": 35}, "structure": {"cell": {"a": 5.427, "c": 15.123}, "sites": [["Nb", "9b", 0.0016, 0.3262, 0], ["Nb", "9b", 0.002, 0.6771, 0.4999], ["C", "3a", 0, 0, 0.091], ["C", "3a", 0, 0, 0.5909], ["C", "3a", 0, 0, 0.9093], ["N", "3a", 0, 0, 0.4084]], "relaxed_in": "r²SCAN", "starting_structure": "a calculated one from the Alexandria database"}, "ground_state": {"method": "r²SCAN", "program": "dft", "energy_above_hull_meV_per_atom": 42, "magnetic_order": "none"}, "notes_on_the_results": {"notes": ["The free electrons' plasma energy is 3.27 eV (3.0 across c and 3.7 along c). The plasmon is given for light polarised along c, where the crystal conducts best. That polarisation's ε₁ first rises through zero at 0.68 eV, but with an ε₂ of 34 that is too damped to count as a plasmon. The lowest zero that is sharp, or has little loss, is the plasmon at 19.77 eV.", "For light polarised along c, the ε₂ of the transitions between bands is already over 1 at 0.3 eV, the lowest energy that is looked at, so no onset is given. A clear window, in which it stays under 1 just above the plasmon, is looked for only where the plasmon lies under 5 eV.", "At 633 nm, depending on the polarisation, it reflects 54% across c and 59% along c, a contrast of 5 points.", "The absorption of a small sphere of it in water has no strong, clear peak between 0.5 and 5 eV, but rises to 41 μm² per μm³ by 5 eV. The sphere's plasmon needs ε₁ near −3.5 and a small ε₂.", "From 2.17 eV to 3.36 eV, ε₁ is negative for one polarisation and positive for another, and that is the widest of several such stretches. But to count as hyperbolic it has to be larger in size than ε₂ in both, and no such range is 0.05 eV wide. Within that stretch it comes nearest at 3.15 eV, where ε is 3.1 + 15i across c and −2.9 + 13i along c."]}, "run_times": {"this_property": ["r²SCAN single point with independent-particle optics (10 atoms, 448 k-points, 120 bands, k·p interpolation between the k-points): 61 s on 4 vCPUs (AMD EPYC)."]}}